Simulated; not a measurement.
{"formula": "La4S7", "space_group": "I-42m", "property": "orbital make-up of the electronic states", "method": {"name": "r²SCAN, with Löwdin's projections of the states", "program": "our DFT code", "known_error": "In our tests on 61 crystals, our DFT code and VASP agreed within 0.05 eV on a centre and 1 point on a share nine times in ten, but another choice of orbitals often changes a share by 10 to 60% of itself, and typically moves a centre by 0.1 eV, or by 0.3 for an early metal's d and 0.7 for a metal's p."}, "notes": ["Our DFT code projects the states on free atoms' orbitals, made orthogonal by Löwdin's method, and our own script averages over energy, so counts and shares are approximate.", "A shell's centre is the mean energy of the middle 80% of its filled states, over all its element's atoms, and its marks are the means around their 10% and 90% points. Its count includes its share of the bonds, so a formally empty shell has one too.", "Energies are from the Fermi level, and states are counted down to −12 eV, or −17 for La 5d and S 3p. A shell may have gaps between its marks, so its centre is a mean and needn't be a level. Weight in a distant band can pull a mark far out, and the centre too.", "Densities of states are of both spins, and are converged to about 5%, except beside narrow peaks and in dips. Those at the Fermi level are averaged over about 0.1 eV, so beside a steep edge they take in its tail.", "The rest of the states lies in shells that aren't named, such as most elements' outer s, or in no orbital, as between the atoms. Most metals' empty p shells aren't projected on, so their neighbours' counts and shares take in part of that weight.", "The d shell of La is wide enough to take in part of the neighbours' states, so its weight in the filled states and at the Fermi level can be too high.", "The f shell of La is empty in the free atom, so its count is mixed in from other states, and its weight in the filled states and at the Fermi level depends much on the projection."], "values": {"filled_shells": {"La 5d": {"electrons_per_atom": 1.7, "centre_eV": null, "lower_mark_eV": null, "upper_mark_eV": -1.9}, "La 4f": {"electrons_per_atom": 0.2, "centre_eV": -2.2, "lower_mark_eV": -3.7, "upper_mark_eV": -1.2}, "S 3p": {"electrons_per_atom": 4.6, "centre_eV": -2.71, "lower_mark_eV": -4.3, "upper_mark_eV": -1.5}}, "states_at_the_fermi_level_per_eV_per_atom": 0.091, "mean_states_per_eV_per_atom_in_ranges_from_the_fermi_level": {"−1.5 to 0 eV": 0.21, "−0.3 to 0 eV": 0.091, "0 to 0.3 eV": 0.099, "0 to 1.5 eV": 0.18}, "shares_at_the_fermi_level_percent": {"S 3p": 83, "La 5d": 7, "La 4f": 5, "the rest": 5}, "states_at_the_fermi_level_per_eV_per_atom_of_its_element": {"La 5d": 0.017, "La 4f": 0.013, "S 3p": 0.12}}, "structure": {"cell": {"a": 5.756, "c": 16.276}, "sites": [["La", "8i", 0.2451, 0.2451, 0.1362], ["S", "2a", 0, 0, 0], ["S", "4c", 0, 0.5, 0], ["S", "8i", 0.2419, 0.2419, 0.319]], "relaxed_in": "r²SCAN", "starting_structure": "a calculated one from the Alexandria database"}, "ground_state": {"method": "r²SCAN", "program": "our DFT code", "energy_above_hull_meV_per_atom": 75, "magnetic_order": "none"}, "notes_on_the_results": {"notes": ["Part of La 5d lies far down, among the s bands, which pull its lower mark down to −12.2 eV, and can pull its centre too, which comes out at −4.14 eV, so neither is given as a value.", "Within 1.5 eV of the Fermi level the density of states, per eV and atom and averaged over about 0.1 eV, is highest (0.74) at the lower end of that range. Within 1.5 eV of the Fermi level it is lowest (0.086) at −0.40 eV."]}, "run_times": {"this_property": ["Our DFT code, r²SCAN single point with density of states (11 atoms, 7×7×7 k-mesh, 12×12×12 k-mesh for the density of states): 34 s on 16 vCPUs (AMD EPYC)."]}}